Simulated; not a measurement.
{"formula": "Au3In", "space_group": "Pmmn", "property": "core-level shift in X-ray photoemission", "of": {"line": "In 3d", "reference": "indium, in space group 139"}, "method": {"name": "r²SCAN without spin–orbit coupling, with a core electron lifted to the Fermi level on one atom in a supercell of 32 atoms, and the valence electrons relaxed (ΔSCF). Our own script subtracts the reference crystal's result", "program": "VASP 6.6.1", "known_error": "In our tests on 43 lines of metals it missed the measured shifts by 0.3 eV on average, and Pd's and Pt's in intermetallics were about 0.6 too high."}, "notes": ["A positive shift is a higher binding energy than the reference's. The initial-state part is from the level's depth in the ground state, and the screening part is positive where the hole is screened less well than in the reference. Satellites, vibrations and surfaces are left out.", "The level's depth is from the crystal's own cell, and the screening part from two runs of the supercell with the same settings, with the hole and without. There the hole's atom is a species of its own, and the others may have softer PAW files.", "The reference was calculated at its measured structure."], "caution": "The crystal's structure or ground state is in some doubt; see the notes after the results.", "values": {"binding_energy_from_the_fermi_level_eV": 444.18, "binding_energy_shift_eV": 0.28, "initial_state_part_eV": 0.18, "screening_part_eV": 0.1, "counted_from": "the Fermi level", "reference_counted_from": "the Fermi level"}, "structure": {"origin_choice": 2, "cell": {"a": 4.745, "b": 6.01, "c": 5.157}, "sites": [["Au", "2a", 0.25, 0.25, 0.1612], ["Au", "4e", 0.25, 0.0016, 0.6651], ["In", "2b", 0.25, 0.75, 0.1707]], "relaxed_in": "r²SCAN", "starting_structure": "a measured one from the Crystallography Open Database"}, "ground_state": {"method": "r²SCAN", "program": "our DFT code", "energy_above_hull_meV_per_atom": 1, "magnetic_order": "none"}, "notes_on_the_results": {"notes": ["The remaining notes are on the crystal's structure and ground state.", "Learned potentials relaxed some other structures of this formula and put them higher, and DFT didn't calculate them, so one may still be lower."]}, "run_times": {"this_property": ["VASP, r²SCAN ground state with its core levels, 2 runs: 42 s (1 atom, 20×20×20 k-mesh) and 3.2 min (8 atoms, 588 k-points) on 16 vCPUs (AMD EPYC).", "VASP, r²SCAN ΔSCF core-level binding energy from a ground state and a core-hole run, 2 runs: 3.2 min (32 atoms, 45 k-points) and 4.8 min (27 atoms, 75 k-points) on 16 vCPUs (AMD EPYC).", "Together these used 3.2 vCPU-hours.", "Its runs, timed or not, include those on its reference."]}}